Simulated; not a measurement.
{"formula": "BaZrWO6", "space_group": "P-31c", "property": "barrier to an ion's migration", "of": {"ion": "O", "charge": -2, "mechanism": "vacancy", "path": "the easiest"}, "method": {"name": "r²SCAN in a supercell, on paths from nudged elastic bands in the learned potential PET-MAD", "program": "The DFT code, with UPET 0.3.1 and ASE 3.30 for the paths", "known_error": "For doubly charged ions in crystals without moments we have compared only four barriers with measurements, which plain r²SCAN missed by 0.1 to 0.3 eV, three of them too low."}, "notes": ["The barrier is the least energy, above the lowest form of one isolated vacancy, at which the hops that were found join into an endless path. The energy to make the vacancy, its binding to other defects, and zero-point motion are left out.", "The supercell has 54 atoms and repeats every 9.4 Å, with the crystal's lattice held. The vacancy is made by removing O²⁻, against a uniform background charge, so no polaron goes with it.", "The potential's own figures and the size corrections come from structures that the learned potential PET-MAD relaxed and DFT didn't. The potential was trained on r²SCAN, and has no notion of charge.", "Each energy has its own size correction, for the strain between the defect and its periodic copies, which the potential finds in a cell of 324 atoms. By a sum over point charges, the charge's interaction with its copies makes the barrier too high by about 0.9 eV divided by the static permittivity, which wasn't calculated.", "The search follows a limited number of forms and hops, and can miss a lower path.", "Fixed settings of the search for hops, unless a run says otherwise: BFGS relaxes the defect's forms to 0.015 eV/Å or for 150 steps, whichever comes first. Each hop is first relaxed halfway along, in up to 5 of the roomiest ways past the atoms in between. Only hops that may bear on a barrier, and a few more, get a band, by one of those ways. Another way gets one only if its middle lies below that band's top, so a lower way can be missed. A band starts with 5 to 9 images between its ends, and has springs of 1 eV/Å² and the improved tangent. FIRE moves it to 0.3 eV/Å or for 25 steps, and then, with its top image climbing and looser limits for the others, to 0.04 eV/Å or for 80 steps. A band that passes a resting place is split there. A top image that hasn't settled is then moved on its own, by BFGS. A hop is given up if its ends relax to other places, if over 0.12 eV/Å is left on its top image, or if an atom jumps over 2.2 Å between images. In a larger cell BFGS relaxes each form and saddle to 0.01 eV/Å or for 110 steps, with a saddle kept from moving along its unstable mode, or along its band if none is found. It counts as lost there if its fastest atom's distance to one of its 4 nearest neighbours changes by over 0.3 Å. Any band still running 120 minutes into the search is stopped, and so is any relaxation at 180 minutes.", "Fixed settings of the denser bands in PET-MAD: up to 12 hops that still have no saddle, and may decide the easiest path or the barrier that was asked for, get such bands from two starts, and keep the lower. Those have 7 to 35 images between their ends, whatever number the run has set, and springs of 5 eV/Å². FIRE moves them whole for up to 250 steps, and only then do their top images climb, by BFGS. They are given up 220 minutes into the search, and in this potential the search's other two limits on time are 180 minutes longer than usual.", "Fixed settings of DFT's correction of a hop: it takes up to 10 quasi-Newton steps, which start from the potential's force constants and move no atom over 0.2 Å. They end once the next is predicted to change the energy by under 0.02 eV, or 0.06 after the last that is allowed, and that change is added. A saddle whose first forces reach 0.15 eV/Å (rms) is also tested by a step off it, if any step is left.", "The values leave out spin–orbit coupling.", "The remaining notes are on the crystal's structure and ground state.", "In a wide-gap oxide of Ti, V, Nb, Ta, Mo or W, the gap in r²SCAN is typically 0 to 15% below the measured edge of absorption, by our tests."], "values": {"barrier_eV": 1.09, "path_crosses_the_crystal": "in the ab plane", "hops_calculated_in_DFT": [{"between": "two O sites", "length_Å": 3.07, "direction": "along ⟨2 −1 0⟩", "saddle_above_the_lowest_form_eV": 1.09}], "neighbours_of_the_moving_ion": {"at_the_limiting_saddle": "1 Zr at 1.83 Å and 1 Ba at 2.59 Å", "nearest_other_atom_there": "O at 2.90 Å", "nearest_Zr_there_had_they_not_moved": "1.86 Å", "nearest_Zr_when_it_is_on_its_lattice_site": "1 at 2.09 Å"}, "size_correction_in_the_barrier_eV": -0.1, "by_the_learned_potential_alone": {"barrier_eV": 1.1, "energies_along_the_limiting_hop_without_size_correction_eV": [0.01, 0.33, 0.92, 1.11, 1.19, 1.21, 1.07, 0.47, 0.01], "limiting_hop_bows_by_Å": 0.6}}, "structure": {"cell": {"a": 5.416, "c": 11.268}, "sites": [["Ba", "2b", 0, 0, 0], ["Zr", "2c", "1/3", "2/3", 0.25], ["W", "2d", "2/3", "1/3", 0.25], ["O", "12i", 0.0226, 0.4018, 0.6517]], "relaxed_in": "r²SCAN", "starting_structure": "a calculated one from the Alexandria database"}, "ground_state": {"method": "r²SCAN", "program": "dft", "energy_above_hull_meV_per_atom": 91, "magnetic_order": "none"}, "notes_on_the_results": {"notes": ["The path also needs 1 other kind of hop, with a lower saddle, which this calculation left to the potential.", "On the potential's vacancy and saddle, r²SCAN found forces of 0.25 eV/Å (rms). Relaxing them in r²SCAN moved atoms by up to 0.13 Å. That took 1 step for the vacancy and 2 steps for the saddle.", "Of 12 candidate hops, the potential has a finished band for 9. With no correction for the cell's size, it has the limiting hop's top at 1.21 eV. The lowest hops that this calculation left to the potential are one of 2.73 Å in the ab plane, with its top at 0.77 eV; one of 2.94 Å along ⟨201⟩, at 0.87 eV; one of 3.19 Å along ⟨201⟩, at 1.57 eV. Those with no finished band include one of 2.51 Å along ⟨101⟩, whose roughly relaxed middle lies at 0.14 eV.", "No barrier is given for all three directions, since one candidate hop's saddle wasn't reached or wasn't sought, and the learned potential's rough energy halfway along it, 0.14 eV in this supercell, leaves open that this hop gives a lower path, once 0.30 eV is allowed for that energy's error.", "In the supercell the potential has 1.21 eV for the saddle that limits its own easiest path, and on the same structures, with no atom moved, a second potential, PET-OMat, has 1.53 eV."]}, "run_times": {"this_property": ["The learned potential PET-MAD, relaxations and nudged elastic bands for a vacancy's hops, then single points of the smaller cell in PET-OMat (53 atoms, at least 9 paths, minima and saddles relaxed again with 323 atoms): 62 min on 16 vCPUs (AMD EPYC).", "The learned potential PET-MAD, finite-difference Hessian to precondition DFT's steps, 2 runs (53 atoms): 26 to 35 s each on 4 vCPUs (Intel Xeon).", "r²SCAN single point, 6 runs (53 atoms, 1 k-point, charged cell): 17 to 28 s each on 4 vCPUs (Intel Xeon), summing to 2.4 min.", "Together these used 17 vCPU-hours."]}}